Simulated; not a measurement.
{"formula": "Tl5NbS4Cl2", "space_group": "Amm2", "property": "relaxed structure and formation energy", "method": {"name": "r²SCAN+rVV10", "program": "our DFT code"}, "notes": ["A learned potential took the relaxation's first steps, and DFT finished it. No distortion of lower symmetry was looked for, except any that an order of spins or orbitals brings, so the crystal may be unstable against one.", "The values with spin–orbit coupling rest on a further run, with no atom moved. All the others leave it out. In our tests on six compounds, our DFT code and VASP differed by 0.01 eV per atom on average in the coupling's effect on the formation energy.", "The hull is built from a list of measured and predicted phases of these elements, in the same method. Most of those were relaxed by a learned potential and then loosely by DFT, which in a few left the potential's cell as it was.", "In our tests the cohesive energies of 22 transition metals missed by 0.4 eV per atom on average, and a compound carries its elements' errors in proportion.", "Without spin–orbit coupling, which lowers free atoms of Tl, Pb, Bi and Po, the cohesive energy is too high.", "A label such as Tl1 counts that element's sites, in the structure's order.", "Our list of phases has no other structure of this formula, so none was compared.", "The gap in r²SCAN+rVV10 is typically 20 to 30% too narrow, by our tests.", "With spin–orbit coupling a gap in r²SCAN+rVV10 is usually too narrow, so it needn't be nearer the real one than the gap without."], "values": {"formation_energy_eV_per_atom": -0.869, "energy_above_hull_meV_per_atom": 50, "cohesive_energy_eV_per_atom": 3.66, "band_gap_eV": 1.96, "gap_is_direct": false, "least_direct_gap_eV": 2.09, "density_g_per_cm3": 5.95, "volume_Å3_per_atom": 30.54, "magnetic_order": "none", "formation_energy_with_spin_orbit_eV_per_atom": -0.802, "band_gap_with_spin_orbit_eV": 1.77, "least_direct_gap_with_spin_orbit_eV": 2.02, "dimensions_of_bonding": 3, "is_polar": true, "nearest_neighbours_Å": {"Nb–S": 2.27, "Tl–S": 3.03, "Tl–Cl": 3.04}, "neighbours": {"Tl1": "2 S at 3.03 Å and 4 Cl (2 at 3.04 and 2 at 3.24 Å)", "Tl2": "4 S at 3.09 to 3.49 Å, 2 Cl at 3.20 and 3.27 Å and 1 Tl at 3.76 Å", "Nb": "4 S (2 at 2.27 and 2 at 2.28 Å) [NbS₄ tetrahedron]", "S1": "1 Nb at 2.28 Å and 5 Tl (1 at 3.03, 2 at 3.19 and 2 at 3.49 Å)", "S2": "1 Nb at 2.27 Å and 4 Tl (2 at 3.09 and 2 at 3.25 Å)", "Cl": "6 Tl at 3.04 to 3.27 Å"}, "shortest_distances_of_other_pairs_Å": {"Tl–Nb": 3.84}, "lowest_mixture_of_other_formulas": [{"formula": "Tl3NbS4", "space_group": "I-43m", "share_of_atoms": 0.667, "formation_energy_eV_per_atom": -0.772, "structure_is_from": "the Materials Project"}, {"formula": "TlCl", "space_group": "Pm-3m", "share_of_atoms": 0.333, "formation_energy_eV_per_atom": -1.214, "structure_is_from": "the Materials Project"}], "energy_above_that_mixture_meV_per_atom": 50}, "structure": {"cell": {"a": 9.764, "b": 9.772, "c": 7.682}, "sites": [["Tl", "2a", 0, 0, 0], ["Tl", "8f", 0.2571, 0.1926, 0.4383], ["Nb", "2b", 0.5, 0, 0.8949], ["S", "4c", 0.3064, 0, 0.0615], ["S", "4e", 0.5, 0.1919, 0.7274], ["Cl", "4d", 0, 0.2121, 0.7103]], "relaxed_in": "r²SCAN+rVV10", "before_relaxation": {"source": "a calculated one from the Alexandria database", "space_group": "Amm2", "cell": {"a": 9.834, "b": 10.193, "c": 8.047}, "sites": [["Tl", "2a", 0, 0, 0], ["Tl", "8f", 0.2595, 0.2047, 0.4749], ["Nb", "2b", 0.5, 0, 0.9275], ["S", "4c", 0.3081, 0, 0.0904], ["S", "4e", 0.5, 0.1862, 0.7674], ["Cl", "4d", 0, 0.2294, 0.7416]]}}, "notes_on_the_results": {"notes": ["Through its 2 S and 4 Cl, Tl1 shares faces with 4 Tl, edges with 4 Tl, and corners with 8 Tl (Tl–Cl–Tl 115 to 163°) and 2 Nb. Through its 4 S and 2 Cl, Tl2 shares faces with 3 Tl, edges with 3 Tl and 1 Nb, and corners with 9 Tl (Tl–S/Cl–Tl 65 to 166°) and 2 Nb. Through its 4 S, Nb shares edges with 4 Tl, and corners with 10 Tl.", "The formation energy is relative to hcp Tl, bcc Nb, orthorhombic S₈ and Cl₂ molecules.", "No moments survive from a start with parallel spins.", "The band gap is indirect, from the zone-boundary point k = (0.5, 1, 0) to the zone-boundary point k = (0.5, 0.5, 0.5). The least direct gap lies at the zone-boundary point k = (0.5, 1, 0). Here k is in the reciprocal axes of the conventional cell."], "on_the_method": {"known_error": "On compounds with a large volume per atom in our tests, it missed measured formation enthalpies by 0.06 eV per atom and volumes by 1.7% on average. Its competing phases and elements may have used any of our builds. Put on one zero, their energies agreed within 0.13 meV per atom in nine of ten, but about one magnetic run in fifty ended in another state."}}, "run_times": {"relaxation_and_ground_state": ["The learned potential PET-MAD, first guess at the structure, which DFT may not use (12 atoms): 12 s on 4 vCPUs (AMD EPYC).", "Our DFT code, r²SCAN+rVV10 single point, 2 runs (12 atoms): 14 s (18 k-points) and 20 s (32 k-points, spin-polarised) on 4 vCPUs (Intel Xeon).", "Our DFT code, r²SCAN+rVV10 relaxation, 2 runs (12 atoms): 11 s (108 k-points, 2 steps) and 15 s (32 k-points, 10 steps) on 16 vCPUs (Intel Xeon).", "Our DFT code, r²SCAN+rVV10 single point with band energies (12 atoms, 32 k-points, bands at 55 k-points): 10 s on 16 vCPUs (Intel Xeon).", "Our DFT code, r²SCAN+rVV10 single point with band energies (12 atoms, 32 k-points, bands at 27 k-points): 32 s on 4 vCPUs (Intel Xeon).", "Our DFT code, r²SCAN+rVV10+SOC single point with band energies, 2 runs (12 atoms, 18 k-points): 12 s (bands at 11 k-points) and 16 s (with a search for the band edges over many further k-points) on 16 vCPUs (Intel Xeon).", "Together these used 22 vCPU-minutes."]}}